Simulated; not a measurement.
{"formula": "Mo2Fe21B6", "space_group": "Fm-3m", "property": "Bader charges", "method": {"name": "r²SCAN, with Bader's analysis of the density", "program": "our DFT code", "known_error": "In our tests on over 100 crystals, our DFT code's and VASP's mean charges of an element differed by 0.01 e in the median, and by about 0.3 e at most, in perchlorates, where our DFT code's match a calculation with all the electrons."}, "notes": ["Sites are numbered by element in the order of the structure's list, and are given only where an element's atoms differ by 0.05 e or more.", "A Bader charge is not an oxidation state: in a salt it's usually smaller, and in an alloy it also counts how the atoms share the space.", "Our own script averages the atoms' charges, and gives any maximum of the density on a bond between two like atoms of a non-metal or metalloid to those atoms.", "Electrons between the atoms, as in an electride, count as an atom's unless the density has a maximum there.", "The remaining notes are on the crystal's structure and ground state.", "r²SCAN puts the magnetic metals Cr, Fe and Co too low in energy beside many of their compounds, so one that has been made can seem unstable, most of all where that element is among its competing phases.", "r²SCAN can give a metal moments that are too large, or that the real one lacks, and can choose the wrong order."], "values": {"mean_charges_e": {"Mo": 0.52, "Fe": 0.2, "B": -0.87}, "charges_of_unlike_sites_e": {"Fe1": 0.36, "Fe2": 0.19, "Fe3": 0.19}, "mean_basin_volumes_Å3": {"Mo": 14.6, "Fe": 10.6, "B": 8.7}}, "structure": {"cell": {"a": 10.661}, "sites": [["Mo", "8c", 0.25, 0.25, 0.25], ["Fe", "4a", 0, 0, 0], ["Fe", "32f", 0.3823, 0.3823, 0.3823], ["Fe", "48h", 0, 0.1719, 0.1719], ["B", "24e", 0.276, 0, 0]], "relaxed_in": "r²SCAN", "starting_structure": "a calculated one from the Alexandria database"}, "ground_state": {"method": "r²SCAN", "program": "our DFT code", "energy_above_hull_meV_per_atom": 64, "magnetic_order": "ferrimagnetic"}, "run_times": {"this_property": ["Our DFT code, r²SCAN single point with Bader charges (29 atoms, 7×7×7 k-mesh, spin-polarised): 1.7 min on 16 vCPUs (AMD EPYC)."]}}